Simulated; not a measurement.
{"formula": "RbPbCl3", "space_group": "Pm-3m", "property": "infrared spectrum", "method": {"name": "r²SCAN+rVV10, from the harmonic vibrations at Γ and the Born charges, with the response to a field in r²SCAN", "program": "dft", "known_error": "In our tests of r²SCAN on 200 measured infrared and Raman lines of 41 crystals, half of the frequencies were within 1.6% and nine in ten within 7%, soft ones worst, but no intensity was compared with a measurement."}, "notes": ["By symmetry, the optical modes are 3T1u, seen in infrared spectra alone; and T2u, seen in neither.", "Only a few kinds of bond are examined in naming a mode's motion, so it may also stretch others.", "The lines are at their harmonic, transverse frequencies, and a negative one is imaginary. Stability away from Γ wasn't calculated. Intensities are areas, averaged over directions and for a mole of the formula as it's written. A relative one has the largest as 100, and is null where symmetry forbids the line. Only the main shares of the kinetic energy are given.", "The remaining notes are on the crystal's structure and ground state.", "Without spin–orbit coupling, the gap in r²SCAN+rVV10 of a halide of Tl or Pb is typically about 10% too narrow.", "With spin–orbit coupling a gap in r²SCAN+rVV10 is usually too narrow, so it needn't be nearer the real one than the gap without."], "caution": "Some of these results are doubtful; see the notes after them.", "structure": {"cell": {"a": 5.612}, "sites": [["Rb", "1a", 0, 0, 0], ["Pb", "1b", 0.5, 0.5, 0.5], ["Cl", "3c", 0, 0.5, 0.5]], "relaxed_in": "r²SCAN+rVV10", "starting_structure": "a calculated one from the Materials Cloud three-dimensional crystals database, as copied in the data set Massive Atomic Diversity"}, "values": {"infrared_active_lines": 3, "strongest_line_cm-1": null, "as_calculated_for_the_unstable_structure": {"strongest_line_cm-1": 148, "its_intensity_km_per_mol": 1375, "total_intensity_km_per_mol": 1521, "highest_polar_longitudinal_frequency_cm-1": 248, "lines": [{"frequency_cm-1": -39, "symmetry": "T1u", "relative_intensity": 9, "raman_active": false, "kinetic_energy": "Rb 59%, Cl 40%"}, {"frequency_cm-1": -17, "symmetry": "T2u", "relative_intensity": null, "raman_active": false, "kinetic_energy": "Cl 100%"}, {"frequency_cm-1": 53, "symmetry": "T1u", "relative_intensity": 1, "raman_active": false, "kinetic_energy": "Cl 46%, Pb 34%, Rb 19%"}, {"frequency_cm-1": 148, "symmetry": "T1u", "relative_intensity": 100, "raman_active": false, "kinetic_energy": "Cl 87%", "motion": "stretches Pb–Cl"}]}}, "ground_state": {"method": "r²SCAN+rVV10", "program": "dft", "energy_above_hull_meV_per_atom": 91, "magnetic_order": "none"}, "notes_on_the_results": {"notes": ["No line or strength counts as a value, since the structure is unstable.", "The Born charges, as means over directions and each element's atoms, are 1.26 for Rb, 3.88 for Pb and −1.71 for Cl. A line's dipole needn't follow from the mean Born charges, since their principal values run from −3.78 to −0.68 for Cl.", "An imaginary frequency means that in r²SCAN+rVV10 the crystal would distort along that vibration. Moving the atoms along the vibration at 39i cm⁻¹ would lower the space group to P4mm, R3m or Amm2, or further, depending on how its components are combined.", "Spin–orbit coupling more than halves the gap in r²SCAN+rVV10, so these values, which leave it out, may be far off.", "The remaining notes are on the crystal's structure and ground state.", "Another structure of this formula, one built by analogy with a form of RbPbI₃, in space group Pnma, lies 72 meV per atom below the crystal."]}, "run_times": {"this_property": ["r²SCAN+rVV10 finite-difference Γ-point phonons with their ground state (5 atoms, 5×5×5 k-mesh): 12 s on 16 vCPUs (AMD EPYC).", "r²SCAN DFPT permittivity and Born charges with their ground state (5 atoms, 5×5×5 k-mesh, 7×7×7 k-mesh for the density and further k-points of its own for the field's response): 31 s on 4 vCPUs (AMD EPYC).", "Together these used 5.3 vCPU-minutes."]}}